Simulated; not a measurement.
{"formula": "Li10Se4S", "space_group": "R-3m", "property": "electric field gradients and quadrupole couplings", "method": {"name": "r²SCAN", "program": "dft", "known_error": "In our tests on 74 crystals, 83 quadrupole couplings of various elements lay typically 10% from the measured ones, and within 25% four times in five, though small ones can be far off."}, "notes": ["The gradients are for atoms at rest. Vzz is the tensor's principal value of largest size. A coupling is the size of eQVzz/h, for the isotope's tabulated quadrupole moment Q (Stone, IAEA, INDC(NDS)-0833, 2021). A site's number counts its element's sites in the structure's order.", "The remaining notes are on the crystal's structure and ground state.", "The gap in r²SCAN is typically 20 to 30% too narrow, by our tests."], "values": {"sites": {"Li1": {"Vzz_1e21_V_per_m2": -0.027, "asymmetry": 0.0, "Vzz_axis": "along c (towards a neighbouring S)", "isotope": "7Li", "quadrupole_coupling_size_MHz": 0.026, "highest_NQR_line_MHz": 0.013}, "Li2": {"Vzz_1e21_V_per_m2": 0.0}, "Li3": {"Vzz_1e21_V_per_m2": 0.006, "asymmetry": 0.0, "Vzz_axis": "along c (towards a neighbouring Se)", "isotope": "7Li", "quadrupole_coupling_size_MHz": 0.0054, "highest_NQR_line_MHz": 0.0027}, "Li4": {"Vzz_1e21_V_per_m2": 0.007, "asymmetry": 0.0, "Vzz_axis": "along c (towards a neighbouring Se)", "isotope": "7Li", "quadrupole_coupling_size_MHz": 0.0066, "highest_NQR_line_MHz": 0.0033}, "Li5": {"Vzz_1e21_V_per_m2": 0.0}, "Se1": {"Vzz_1e21_V_per_m2": 0.8, "asymmetry": 0.0}, "Se2": {"Vzz_1e21_V_per_m2": 0.72, "asymmetry": 0.0}, "S": {"Vzz_1e21_V_per_m2": -1.4, "asymmetry": 0.0, "isotope": "33S", "quadrupole_coupling_size_MHz": 2.34, "highest_NQR_line_MHz": 1.17}}}, "structure": {"cell": {"a": 4.192, "c": 51.313}, "sites": [["Li", "6c", 0, 0, 0.0479], ["Li", "6c", 0, 0, 0.1499], ["Li", "6c", 0, 0, 0.2511], ["Li", "6c", 0, 0, 0.3484], ["Li", "6c", 0, 0, 0.4492], ["Se", "6c", 0, 0, 0.2005], ["Se", "6c", 0, 0, 0.3986], ["S", "3a", 0, 0, 0]], "relaxed_in": "r²SCAN", "starting_structure": "a calculated one from the Alexandria database"}, "ground_state": {"method": "r²SCAN", "program": "dft", "energy_above_hull_meV_per_atom": 4, "magnetic_order": "none"}, "notes_on_the_results": {"notes": ["At Li2 and Li5, Vzz is under 0.005 in size, and is counted as zero."]}, "run_times": {"this_property": ["r²SCAN single point with electric field gradients (15 atoms, 196 k-points): 12 s on 4 vCPUs (Intel Xeon)."]}}